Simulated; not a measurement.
{"formula": "ZnGeAs2", "space_group": "I-42d", "property": "vacancy", "of": {"defect": "Ge vacancy", "ends_as": "As on Ge's site beside a vacancy of As", "charge": 0}, "method": {"name": "r²SCAN supercell, relaxed in a fixed cell", "program": "dft", "known_error": "In 25 pure metals the vacancy's energy was 0.3 eV from the measured one on average and up to 1.1 eV off, and five vacancies other than O's in compounds with a gap were 0.2 to 1.1 eV too low; no alloy or metallic compound was checked, and of magnetic compounds only two oxides, whose O vacancies were 0.3 and 0.9 eV too high."}, "notes": ["It is in a supercell of 64 atoms that repeats every 11.3 Å.", "In the compound the chemical potential of Ge is at most its element's, and wherever it is lower, the vacancy costs less by as much.", "Only the neutral defect was calculated, though in a crystal with a gap a charged one may cost less."], "caution": "Some of these results are doubtful; see the notes after them.", "values": {"formation_energy_with_its_atom_put_in_its_element_eV": 1.96, "element_as": "Ge (space group Fd-3m)", "change_of_net_moment_muB": 0.0}, "structure": {"cell": {"a": 5.673, "c": 11.199}, "sites": [["Zn", "4a", 0, 0, 0], ["Ge", "4b", 0, 0, 0.5], ["As", "8d", 0.2511, 0.25, 0.125]], "relaxed_in": "r²SCAN", "starting_structure": "a measured one from the Crystallography Open Database"}, "ground_state": {"method": "r²SCAN", "program": "dft", "energy_above_hull_meV_per_atom": 0, "magnetic_order": "none"}, "notes_on_the_results": {"notes": ["With no atom moved, it would take 3.66 eV in a run without spin, and perhaps far less with spin.", "Relaxing moves the nearest atoms: 4 As by between 2.22 Å inwards and 0.01 Å outwards. One As atom moves into the empty site and leaves its own, so the defect is an antisite beside a vacancy of As. The distances that shorten by 0.4 Å or more, to under 3.6 Å, are 3 As–As from 3.99 to 2.48 Å.", "The crystal's gap in r²SCAN is 0.60 eV, and the vacancy leaves no level deep in it, and no free electrons or holes.", "A learned potential (PET-OMat) gave DFT its first guess. It also pushed the atoms around this vacancy to look for other minima, and the lowest that it reached in that way led DFT to the form that counts. Such a search can miss a still lower one. Four further starting structures for DFT had a new bond or two between the vacancy's anions. Those gave no clearly lower form. Also relaxed: the same site from its first guess, 1.21 eV higher (its largest move is As's 0.27 Å).", "The remaining notes are on the crystal's structure and ground state.", "Only estimates put some other structures of this formula higher, so one may still be lower. They rest partly on a stored DFT result in the DFT code's r²SCAN+rVV10, shifted by a fit to the scale of the DFT code's r²SCAN, and partly on a structure that a learned potential relaxed, and DFT didn't.", "At its size, the gap in r²SCAN is typically 20 to 40% too narrow, by our tests, and can be under half the real one."]}, "run_times": {"this_property": ["The learned potential PET-OMat, relaxations of a supercell with a vacancy (63 atoms, 1 defect position): 41 s on 16 vCPUs (AMD EPYC).", "r²SCAN relaxation in a fixed cell, 7 runs (9 k-points): from 39 s (63 atoms, 6 steps) to 97 s (63 atoms, 8 steps) on 16 vCPUs (AMD EPYC), summing to 8.3 min.", "r²SCAN single point, 14 runs (63 atoms): from 23 s (9 k-points) to 2.4 min (9 k-points, spin-polarised) on 16 vCPUs (AMD EPYC), summing to 20 min.", "r²SCAN single point (8 atoms, 72 k-points): 6 s on 4 vCPUs (AMD EPYC).", "Together these used 7.7 vCPU-hours.", "Its runs, timed or not, include those on the perfect crystal, but not any shared ones behind its element's energy."]}}